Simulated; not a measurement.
{"formula": "La2Co2Ge", "space_group": "C2/c", "property": "magnetic ground state among collinear orders", "method": {"name": "r²SCAN", "program": "dft", "known_error": "On metals of V to Ni other than oxides and halides in our tests, it told rightly whether a magnet has a net moment or is an antiferromagnet in 82 of 96, made strong magnets' net moments 14% too large on average, and gave moments to 13 of 22 that have no magnetic order. Its competing phases and elements may have used any of our builds. Put on one zero, their energies agreed within 0.13 meV per atom in nine of ten, but about one magnetic run in fifty ended in another state."}, "notes": ["The moments are spins alone, and a site's is that within a sphere whose radius is about 0.4 of its atom's shortest bond.", "r²SCAN puts the magnetic metals Cr, Fe and Co too low in energy beside many of their compounds, so one that has been made can seem unstable, most of all where that element is among its competing phases.", "Plain r²SCAN's moments in the antiferromagnetic metals that we tested were about right where the measured ones are large, but 1 to 2 μB too high where those are about 2 μB or less. Plain r²SCAN also gives moments, small or large, to many metals that have no magnetic order."], "caution": "Some of these results are doubtful; see the notes after them.", "structure": {"cell": {"a": 9.377, "b": 5.709, "c": 7.897, "beta": 103.97}, "sites": [["La", "8f", 0.1461, 0.1438, 0.147], ["Co", "8f", 0.1473, 0.3618, 0.4992], ["Ge", "4e", 0, 0.6288, 0.25]], "relaxed_in": "r²SCAN", "starting_structure": "a calculated one from the Alexandria database"}, "values": {"magnetic_order": "antiferromagnetic", "kind_of_order_is_decided_in_this_method": true, "net_moment_μB_per_formula_unit": 0.0, "site_moments_μB": {"La": [0.07, -0.07], "Co": [1.28, -1.28]}, "list_of_orders": [{"order": "parallel spins", "energy_meV_per_magnetic_atom": 0}, {"order": "the ground state's order (spins opposed in none of the Co–Co pairs at 2.34 Å, none at 3.16 Å and all at 4.26 Å)", "energy_meV_per_magnetic_atom": 2.6}, {"order": "spins opposed in none of the Co–Co pairs at 2.34 Å, all at 3.16 Å and none at 4.26 Å", "energy_meV_per_magnetic_atom": 3.1}, {"order": "spins opposed in none of the Co–Co pairs at 2.34 Å, half at 3.16 Å and all at 4.26 Å", "energy_meV_per_magnetic_atom": 5.0}, {"order": "spins opposed in all of the Co–Co pairs at 2.34 Å, all at 3.16 Å and all at 4.26 Å (0.7 μB on Co)", "energy_meV_per_magnetic_atom": 108}]}, "ground_state": {"method": "r²SCAN", "program": "dft", "energy_above_hull_meV_per_atom": 198}, "notes_on_the_results": {"notes": ["By their coarse meshes of k-points, the list's energies can be several meV off.", "Spins are parallel out to 3.18 Å, and opposed in all of the Co–Co pairs at 4.23 Å and in all at 4.25 Å. The spins form alternating (001) layers, 3.8 Å apart.", "This is the lowest state found from 15 collinear starts. The list's distances and energies, per Co, are from rougher runs with fewer k-points, on the structure relaxed from parallel spins. With the two compared states relaxed and with the full k-points, this state lies 4.2 meV per Co below parallel spins. The list leaves out further states, from +8.5 up."]}}